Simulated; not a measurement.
{"formula": "MnFeAl2", "space_group": "Pmmm", "property": "plasma frequency and Fermi velocity", "method": {"name": "r²SCAN", "program": "The DFT code and BoltzTraP2 26.3.1", "known_error": "In our tests on 28 metals, its plasma frequencies missed the measured ones by 13% in the median and were mostly too high, most of all in the magnets Fe and FeSn, at 1.7 and 2.6 times the measured."}, "notes": ["BoltzTraP2 interpolated the bands from 814 irreducible k-points. The sums over the Fermi surface are at 300 K, without spin–orbit coupling. The plasma frequency is Drude's, unscreened. All electrons are taken to have one mean free path λ, which isn't calculated. Correlations that make electrons heavier are left out.", "These are the figures of the magnetic order that is given, and can change much with that order.", "The remaining notes are on the crystal's structure and ground state.", "r²SCAN puts the magnetic metals Cr, Fe and Co too low in energy beside many of their compounds, so one that has been made can seem unstable, most of all where that element is among its competing phases.", "r²SCAN can give a metal moments that are too large, or that the real one lacks, and can choose the wrong order."], "caution": "The crystal's structure or ground state is in some doubt; see the notes after the results.", "values": {"plasma_frequency_eV": 3.29, "rms_fermi_velocity_1e5_m_per_s": 3.74, "resistivity_times_mean_free_path_1e-16_ohm_m2": 18.2, "lowest_plasma_frequency_eV": 2.7, "highest_plasma_frequency_eV": 4.12, "resistivity_times_mean_free_path_along_best_axis_1e-16_ohm_m2": 12.5, "resistivity_times_mean_free_path_along_worst_axis_1e-16_ohm_m2": 25.2}, "structure": {"cell": {"a": 2.785, "b": 3.403, "c": 5.592}, "sites": [["Mn", "1a", 0, 0, 0], ["Fe", "1c", 0, 0, 0.5], ["Al", "2t", 0.5, 0.5, 0.2605]], "relaxed_in": "r²SCAN", "starting_structure": "a calculated one from the Alexandria database"}, "ground_state": {"method": "r²SCAN", "program": "dft", "energy_above_hull_meV_per_atom": 29, "magnetic_order": "antiferromagnetic"}, "notes_on_the_results": {"notes": ["The plasma frequency is 4.12 eV along b, 2.87 along c and 2.70 along a, with a root mean square of 3.29.", "The resistivity times λ is 12.5 × 10⁻¹⁶ Ω m² along b, 22.3 along c and 25.2 along a, with a harmonic mean of 18.2.", "The remaining notes are on the crystal's structure and ground state.", "The crystal's relaxation began in space group P4/mmm with 4 atoms in the primitive cell, and didn't keep that symmetry.", "The crystal lies 29 meV per atom above another structure of this formula, one from our own calculations in space group I4/mmm.", "Against the structure on which the magnetic orders were first compared, the lowest one's relaxation strains the crystal by up to 11.0%."]}, "run_times": {"this_property": ["r²SCAN single point with band energies, 5 runs (8 atoms, 840 k-points, spin-polarised): from 8 s (bands at 125 k-points) to 16 s (bands at 814 k-points) on 16 vCPUs (AMD EPYC), summing to 59 s.", "BoltzTraP2, band interpolation and Boltzmann transport, 3 runs (8 atoms, 10 bands): from 5 s (125 irreducible k-points) to 6 s (814 irreducible k-points) on 4 vCPUs (Intel Xeon), summing to 16 s.", "Together these used 17 vCPU-minutes."]}}